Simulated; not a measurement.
{"formula": "In3(BF4)2", "space_group": "R-3m", "property": "plasma frequency and Fermi velocity", "method": {"name": "r²SCAN", "program": "The DFT code and BoltzTraP2 26.3.1", "known_error": "In our tests on 28 metals, its plasma frequencies missed the measured ones by 13% in the median and were mostly too high, most of all in the magnets Fe and FeSn, at 1.7 and 2.6 times the measured."}, "notes": ["BoltzTraP2 interpolated the bands from 728 irreducible k-points. The sums over the Fermi surface are at 300 K, without spin–orbit coupling. The plasma frequency is Drude's, unscreened. All electrons are taken to have one mean free path λ, which isn't calculated. Correlations that make electrons heavier are left out."], "caution": "Some of these results are doubtful; see the notes after them.", "values": {"plasma_frequency_eV": 2.2, "rms_fermi_velocity_1e5_m_per_s": 4.49, "resistivity_times_mean_free_path_1e-16_ohm_m2": 48.8, "lowest_plasma_frequency_eV": 0.01, "highest_plasma_frequency_eV": 2.69, "resistivity_times_mean_free_path_along_best_axis_1e-16_ohm_m2": 32.6, "resistivity_times_mean_free_path_along_worst_axis_1e-16_ohm_m2": null}, "structure": {"cell": {"a": 5.147, "c": 29.355}, "sites": [["In", "3a", 0, 0, 0], ["In", "6c", 0, 0, 0.1609], ["B", "6c", 0, 0, 0.4021], ["F", "6c", 0, 0, 0.3543], ["F", "18h", 0.1487, 0.8513, 0.5823]], "relaxed_in": "r²SCAN", "starting_structure": "a calculated one from the Alexandria database"}, "ground_state": {"method": "r²SCAN", "program": "dft", "energy_above_hull_meV_per_atom": 61, "magnetic_order": "none"}, "notes_on_the_results": {"notes": ["The plasma frequency is 2.69 eV in the ab plane and 0.01 along c, with a root mean square of 2.20. On their own k-mesh, these sums have 0.16 states per eV and atom at the Fermi level.", "The resistivity times λ is 32.6 × 10⁻¹⁶ Ω m² in the ab plane and over 100000 along c, with a harmonic mean of 48.8. A product of over 999 isn't given as a value, since it is only rough, and the k-mesh's noise can make it far too low.", "A plasma frequency under 0.2 eV may be mostly the k-mesh's noise.", "The remaining notes are on the crystal's structure and ground state.", "In our runs, under 1% of the halogen-rich crystals that began from a measured structure were metals without moments. So the real crystal may distort, split its valences or take moments, and have a gap, though HSE06 seldom opened one in such a metal's own structure."]}, "run_times": {"this_property": ["r²SCAN single point with band energies, 7 runs (13 atoms, 242 k-points): from 6 s (bands at 48 k-points) to 18 s (bands at 728 k-points) on 16 vCPUs (AMD EPYC), summing to 91 s.", "BoltzTraP2, band interpolation and Boltzmann transport, 4 runs (13 atoms, 2 bands): from 2 s (290 irreducible k-points) to 4 s (728 irreducible k-points) on 4 vCPUs (AMD EPYC), summing to 12 s.", "Together these used 25 vCPU-minutes."]}}